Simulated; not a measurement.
{"formula": "Ir0.75Ti0.25O2", "space_group": "P4_2/mnm", "property": "random alloy", "of": {"alloy": "Ir1-xTixO2", "x": 0.25}, "method": {"name": "r²SCAN on a special quasirandom cell of 60 atoms, at 0 K and without the entropy of mixing", "program": "The DFT code (the second only in the runs whose times name it), and icet 4.0 for the arrangement", "known_error": "We have no test on such alloys, and in our tests on six alloys of two metals, the mixing energy missed the measured or fitted one by 17 meV per atom on average, and by 48 in Cu–Au."}, "notes": ["In our tests on metals, r²SCAN made strong magnets' moments 14% too large on average, and gave moments to many that have no magnetic order, which can also shift a mixing energy.", "Without a U, r²SCAN's gap in a compound with moments on an open d shell can be several times too narrow, or missing.", "Spin–orbit coupling is left out, though it is strong on Ir, and can change or remove the moments, and with them the order and any gap.", "The distances are means over each shared site's 6 nearest atoms.", "The formation energy is relative to fcc Ir, ω-Ti (lower in r²SCAN than its usual form) and O₂ molecules.", "The TiO₂ on the hull lies 14 meV per atom below its usual form, which is in space group P4_2/mnm (COD 9001681).", "Our list of phases has no other structure of this formula, so none was compared."], "caution": "Some of these results are doubtful; see the notes after them.", "structure": {"cell": {"a": 4.53, "c": 3.102}, "sites": [[{"Ir": 0.75, "Ti": 0.25}, "2a", 0, 0, 0], ["O", "4f", 0.3062, 0.3062, 0]], "relaxed_in": "r²SCAN", "starting_structure": "one between the relaxed IrO2 and TiO2, both begun in the structure of IrO2, which is a measured one from the Crystallography Open Database"}, "values": {"mixing_energy_meV_per_atom": 29.5, "interaction_parameter_eV_per_shared_site": 0.473, "formation_energy_eV_per_atom": -1.51, "net_spin_moment_μB_per_atom": 0.03, "mean_sizes_of_spin_moments_in_atomic_spheres_μB": {"Ir": 0.09}, "density_g_per_cm3": 9.82, "volume_Å3_per_atom": 10.61, "volume_above_vegards_law_percent": 0.4, "mean_nearest_neighbour_distances_Å": {"Ir–O": 1.98, "Ti–O": 1.96}}, "ground_state": {"method": "r²SCAN", "program": "dft", "energy_above_hull_meV_per_atom": 33}, "notes_on_the_results": {"notes": ["The cell has no gap in r²SCAN, so HSE06 wasn't run.", "By a learned potential, TiO2 would distort in this structure and gain 1 meV per atom. Its energy and volume leave that out, while the alloy's cell was free to distort, so the mixing energy may be too low, and the departure from Vegard's law may be the distortion's.", "Among measured and predicted phases the hull is of IrO2 (P4_2/mnm) and TiO2 (I4_1/amd), and lies 3 meV per atom below the end members in this structure, from which the mixing energy is taken.", "The mixing energy takes the end members on the cell's own k-points, and would be 29.7 meV per atom with them on their usual meshes. In our tests on small cells of metals, the k-points left errors of up to 4 meV per atom in the mixing energy.", "Neither end member was found to have moments. The cell was first relaxed without spin, and then again from 3 μB on each Ir, all parallel. That ended 0.29 meV per atom lower, and gives the values. No other start was tried, so a lower state may exist. A run without spin in both builds of the DFT code puts its energy on the end members' scale, which shifts it by 0.03 meV per atom.", "The structure is the supercell's average, in IrO2's symmetry, and the atoms lie up to 0.10 Å from its sites. A learned potential took the relaxation's first steps, and DFT finished it."]}, "run_times": {"this_property": ["r²SCAN single point, 13 runs: from 2 s (6 atoms, 432 k-points, light settings) to 87 s (12 atoms, 216 k-points, spin-polarised, light settings) on 4 vCPUs, summing to 6.2 min.", "r²SCAN single point, 4 runs: from 7 s (12 atoms, 216 k-points, spin-polarised, light settings) to 3.5 min (60 atoms, 168 k-points) on 16 vCPUs, summing to 4.1 min.", "r²SCAN relaxation, 3 runs: from 12 s (6 atoms, 588 k-points, spin-polarised, 5 steps) to 7.4 min (60 atoms, 80 k-points, 6 steps) on 16 vCPUs (AMD EPYC), summing to 7.9 min.", "r²SCAN relaxation, 3 runs (6 atoms): from 2 s (90 k-points, 2 steps) to 10 s (72 k-points, 7 steps) on 4 vCPUs, summing to 19 s.", "r²SCAN single point with band energies, 3 runs (6 atoms): from 2 s (144 k-points, bands at 13 k-points) to 17 s (648 k-points, bands at 312 k-points) on 4 vCPUs, summing to 22 s.", "r²SCAN single point with density of states (6 atoms, 441 k-points, 3,528-point k-mesh for the density of states): 6 s on 4 vCPUs (AMD EPYC).", "r²SCAN+SOC single point with density of states (6 atoms, 441 k-points, 3,528-point k-mesh for the density of states): 22 s on 16 vCPUs (AMD EPYC).", "The learned potential PET-MAD, first guess at the structure, which DFT may not use (6 atoms): 7 s on 4 vCPUs (AMD EPYC).", "The learned potential PET-MAD, relaxations of the shaken end members, with the choice of their supercell (60 atoms): 23 s on 4 vCPUs (Intel Xeon).", "icet and the learned potential PET-MAD, search for a special quasirandom structure, and its relaxation to start DFT from (60 atoms): 22 s on 4 vCPUs (Intel Xeon).", "r²SCAN relaxation, unconverged (60 atoms, 80 k-points, 6 steps): 15 min on 16 vCPUs (AMD EPYC).", "r²SCAN single point, 2 runs (60 atoms, spin-polarised): 12 min (168 k-points) and 16 min (80 k-points) on 16 vCPUs (Intel Xeon).", "r²SCAN single point (60 atoms, 80 k-points): 8.0 min on 4 vCPUs (Intel Xeon).", "r²SCAN relaxation (60 atoms, 80 k-points, spin-polarised, 6 steps): 24 min on 16 vCPUs (Intel Xeon).", "Together these used 22 vCPU-hours.", "Of these, the runs added for a random alloy's supercell used 22 vCPU-hours.", "Its runs, timed or not, include those on its pure end members."]}}